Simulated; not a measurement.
{"formula": "Bi4Ta2O11", "space_group": "P-1", "property": "point defect", "of": {"defect": "Pb on Bi's site", "site": ["Bi", "2i", 0.0679, 0.0488, 0.3169]}, "method": {"name": "DD-RSH-CAM supercell at one k-point, with the atoms held where r²SCAN left them after a search in PBEsol, and corrected for its size", "program": "VASP 6.6.1, with our DFT code for the band gap and the permittivities, and pydefect 0.10.1 for the correction", "known_error": "Four deep acceptors' levels were 0.4 to 1.2 eV deeper than measured."}, "notes": ["Spin–orbit coupling is left out, and could move a level in the 6p shell of Pb by half an eV or more, though hardly one in its 6s shell.", "Only the nearest neighbours are listed, so longer bonds may be left out.", "The remaining notes are on the crystal's structure and ground state.", "With spin–orbit coupling a gap in r²SCAN is usually too narrow, so it needn't be nearer the real one than the gap without."], "caution": "Some of these results are doubtful; see the notes after them.", "structure": {"cell": {"a": 6.613, "b": 7.668, "c": 9.942, "alpha": 79.01, "beta": 89.57, "gamma": 89.87}, "sites": [["Bi", "2i", 0.0679, 0.0488, 0.3169], ["Bi", "2i", 0.1096, 0.5459, 0.3317], ["Bi", "2i", 0.2491, 0.8732, 0.023], ["Bi", "2i", 0.2644, 0.3749, 0.0196], ["Ta", "2i", 0.4105, 0.2024, 0.6906], ["Ta", "2i", 0.4155, 0.703, 0.6865], ["O", "2i", 0.0408, 0.0875, 0.1049], ["O", "2i", 0.0947, 0.6131, 0.118], ["O", "2i", 0.1316, 0.2576, 0.651], ["O", "2i", 0.1315, 0.6565, 0.673], ["O", "2i", 0.2832, 0.2691, 0.2623], ["O", "2i", 0.2862, 0.8542, 0.2629], ["O", "2i", 0.3428, 0.9464, 0.713], ["O", "2i", 0.3884, 0.1754, 0.8947], ["O", "2i", 0.4123, 0.6335, 0.9014], ["O", "2i", 0.4821, 0.4537, 0.685], ["O", "2i", 0.4941, 0.7823, 0.4998]], "relaxed_in": "r²SCAN", "starting_structure": "a calculated one from the Materials Project"}, "values": {"host_band_gap_eV": 4.67, "stable_charges": null, "transition_levels": [{"charges": "+1/-1", "above_valence_band_eV": null, "below_conduction_band_eV": null}]}, "ground_state": {"method": "r²SCAN", "program": "our DFT code", "energy_above_hull_meV_per_atom": 0, "magnetic_order": "none"}, "notes_on_the_results": {"notes": ["Charges from +1 to −1 were calculated, in a supercell of 68 atoms whose images lie 10.1 Å apart. There, at one mean-value k-point, away from Γ, VASP relaxed nine defect structures with PBEsol, and then, with r²SCAN, the best at each charge that the defect held. A relaxation stops, often at its first step in the second functional, once it is predicted to gain under 4 meV more in the first or 8 meV in the second, and that gain is counted. One that runs out of steps may have up to 50 meV left. The size correction (after Kumagai and Oba) uses a static permittivity of 33 to 89 by axis. Of three sites it is on the one that is lowest at a charge of −1, by 0.17 and 0.26 eV in PBEsol. Its other charges were started only there, and on another site its levels may differ. Of the four sites that Bi has, only three were calculated.", "VASP then ran DD-RSH-CAM on two of the defect's structures and on the perfect cell, with the atoms held. Those are the states that were stable in r²SCAN or might become so, and the hybrid hasn't tested any other charge. The valence-band top is the perfect cell's highest level, moved by r²SCAN's step from its k-point to the true top, and the gap of 4.7 eV is DD-RSH-CAM's by our DFT code. These values leave out spin–orbit coupling, which narrows the ground state's gap by 0.38 eV. DD-RSH-CAM's share of exact exchange falls from 100% at short range to 18% at long range, which is the inverse of the crystal's electronic permittivity, and is half way between at 0.4 Å. Where a band edge is made of d levels whose shell isn't full, DD-RSH-CAM's gap can be far too wide: by 1 to 3 eV in the monoxides from MnO to NiO (Liu et al., 2020, J. Phys.: Condens. Matter 32, 015502). In our tests it is 0.7 eV too wide in TiO₂, whose shell is empty, and in LiCoO₂, whose cobalt has no moment, it is 6.5 eV where HSE06 gives 4.2.", "The study in r²SCAN has these doubts. At a charge of +1, but for the move of the valence-band top to HSE06's, holes are bound hardly more deeply than in the perfect crystal, if at all, and may lie on the host. So that charge isn't counted. Whether a charge more positive than 0 is stable isn't known, since that turns on an energy that this method can't give. The hybrid ran only on its structures, so a level beside a charge of +1 isn't settled here either.", "As the Fermi level rises through the gap, the defect's charge seems to go from +1 to −1. (+1/−1) isn't settled: at a charge of 0, the search for a trapped hole found only one that has at most a quarter of its orbital on any one atom, and whose depth this method can't give. Such a carrier can still be a small polaron that one atom shares with its neighbours. By r²SCAN or r²SCAN+rVV10, with the self-interaction taken out, most that we examined had over two thirds of their orbital on seven atoms. Whatever that state's energy, the charges +1 and −1 cross 1.11 eV above the valence-band top and 3.56 eV below the conduction-band bottom, so the acceptor level is at least that deep. The charge of +1 may not be stable at all, since the state at a charge of 0 may lie lower.", "Counting from the valence-band top, the study from r²SCAN's energies, in HSE06's gap of 4.1 eV, has (+1/−1) unsettled at 0.86 eV. Not all of that study's levels are settled.", "At a charge of −1, it has 5 O at 2.28 to 2.73 Å, where Bi had 5 O at 2.08 to 2.66 Å. At a charge of +1, it has 6 O at 2.32 to 2.77 Å, where Bi had 6 O at 2.08 to 2.73 Å.", "The remaining notes are on the crystal's structure and ground state.", "The ground state's band edges weren't searched for again with spin–orbit coupling, so its gap with that may be too wide.", "Without spin–orbit coupling, a wide gap in r²SCAN of an oxide of Bi is typically within about 10% of the measured edge of absorption."]}, "run_times": {"this_property": ["Our DFT code, r²SCAN DFPT permittivity and Born charges with their ground state (34 atoms, 18 k-points, further k-points of its own for the field's response): 47 s on 16 vCPUs (AMD EPYC).", "Our DFT code, RPA@r²SCAN dielectric matrix at one q-point with its ground state (34 atoms, 2 k-points, 2,064 empty bands, 150 eV screening cutoff): 2.0 min on 16 vCPUs (AMD EPYC).", "Our DFT code, DD-RSH-CAM single point (34 atoms, 18 k-points): 6.2 min on 16 vCPUs (AMD EPYC).", "Our DFT code, DD-RSH-CAM's screened stand-in single point with band energies (34 atoms, 18 k-points, bands at 2 k-points): 6.0 min on 16 vCPUs (AMD EPYC).", "Our DFT code, r²SCAN single point (34 atoms, 18 k-points): 9 s on 16 vCPUs (AMD EPYC).", "Our DFT code, HSE06 single point with band energies (34 atoms, 18 k-points, bands at 2 k-points): 4.4 min on 16 vCPUs (AMD EPYC).", "Our DFT code, r²SCAN single point with band energies (34 atoms, 48 k-points, bands at 4 k-points): 16 s on 16 vCPUs (AMD EPYC).", "Our DFT code, r²SCAN DFPT Γ-point phonons, permittivity and Born charges with their ground state (34 atoms, 18 k-points, further k-points of its own for the field's response): 2.5 min on 16 vCPUs (AMD EPYC).", "pydefect, finite-size charge corrections, 19 runs: 2 to 5 s each on 4 vCPUs, summing to 54 s.", "Its runs, timed or not, include those on the perfect crystal, and the semilocal search for the defect's structures."]}}